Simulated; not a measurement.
{"formula": "ScZrIr", "space_group": "Pnma", "property": "optical response and colour of a metal", "method": {"name": "r²SCAN", "program": "dft", "known_error": "In our tests on 21 metals, its reflectance near 633 nm missed the measured one by 4 percentage points in the median, but by 19 to 28 in copper, TiN and AuAl₂, and in an earlier test by 38 in VN."}, "notes": ["The spectrum is that of independent particles, without local fields or spin–orbit coupling. The free electrons' damping isn't calculated, but taken as 0.1 eV. The transitions between bands are smeared by 0.1 eV, and their lifetimes, which would smooth peaks and dips, are left out.", "A reflectance is a flat surface's at normal incidence, and the colour is that of its mirror reflection in daylight. They and ε are means over polarisations. The film is free-standing and has that mean ε, and the sunlight is AM1.5G. The sphere is far smaller than the wavelength, and a value for a range is a mean over photon energy. The dip is the lowest clear local minimum from 390 to 750 nm, and its place is only rough.", "The lowest plasmon is taken as the first energy at which ε₁ rises through zero with an ε₂ under 2, or under 5 if that zero is sharp. The strongest peak of energy loss can lie far higher. Over 8 eV ε₁ often grazes zero, so the plasmon can be many eV wide, and another zero could have counted. Its energy hasn't been tested against measurement."], "structure": {"cell": {"a": 6.681, "b": 4.521, "c": 8.082}, "sites": [["Sc", "4c", 0.0096, 0.25, 0.1753], ["Zr", "4c", 0.149, 0.25, 0.5821], ["Ir", "4c", 0.2526, 0.25, 0.9142]], "relaxed_in": "r²SCAN", "starting_structure": "a guess, made by putting other elements into another crystal's structure, and relaxing or resizing it with learned potentials"}, "values": {"unscreened_plasma_energy_of_free_electrons_eV": 2.84, "least_unscreened_plasma_energy_over_polarisations_eV": 2.28, "polarisation_of_plasmon_and_onset": "along b", "lowest_plasmon_eV": 13.7, "interband_onset_eV": null, "reflectance_percent": {"450 nm": 45, "550 nm": 44, "633 nm": 48, "650 nm": 47}, "permittivity_at_633_nm": {"ε1": 5.9, "ε2": 17}, "dip_in_reflectance": {"wavelength_nm": 490, "reflectance_percent": 42}, "interband_ε2": {"0.5 eV": 53, "0.75 eV": 29, "1 eV": 23, "1.25 eV": 21, "1.5 eV": 20, "2 eV": 17, "3 eV": 14, "5 eV": 12}, "colour_CIELAB": {"L*": 73, "a*": 4, "b*": 1, "C*": 4}, "sunlight_absorbed_by_an_opaque_piece_percent": 50, "daylight_through_a_10_nm_film_percent": 28, "width_of_hyperbolic_range_eV": 0.0, "absorption_of_a_small_sphere_in_water_um2_per_um3": {"400 to 700 nm": 13, "700 to 1350 nm": 6.0}, "mean_interband_ε2_from_800_to_2500_nm": 26}, "ground_state": {"method": "r²SCAN", "program": "dft", "energy_above_hull_meV_per_atom": 0, "magnetic_order": "none"}, "notes_on_the_results": {"notes": ["The free electrons' plasma energy is 2.84 eV (2.3 along a, 3.6 along b and 2.4 along c). The plasmon is given for light polarised along b, where the crystal conducts best. That polarisation's ε₁ first rises through zero at 1.01 eV, but with an ε₂ of 17 that is too damped to count as a plasmon. The lowest zero that is sharp, or has little loss, is the plasmon at 13.70 eV.", "Up to 8 eV, the mean ε₂ of the transitions between bands has a local peak of 17 at 4.2 eV. For light polarised along b, the ε₂ of the transitions between bands is already over 1 at 0.3 eV, the lowest energy that is looked at, so no onset is given. A clear window, in which it stays under 1 just above the plasmon, is looked for only where the plasmon lies under 5 eV.", "At 633 nm, depending on the polarisation, it reflects 48% along a, 49% along b and 46% along c, a contrast of 2 points by the unrounded values.", "The absorption of a small sphere of it in water has no strong, clear peak between 0.5 and 5 eV, but rises to 44 μm² per μm³ by 5 eV. The sphere's plasmon needs ε₁ near −3.5 and a small ε₂.", "From 0.59 eV to 1.03 eV, ε₁ is negative for one polarisation and positive for another, and that is the widest of several such stretches. But to count as hyperbolic it has to be larger in size than ε₂ in both, and no such range is 0.05 eV wide. Within that stretch it comes nearest at 0.76 eV, where ε is 12 + 36i along a, −21 + 23i along b and −5.7 + 34i along c."]}, "run_times": {"this_property": ["r²SCAN single point with independent-particle optics (12 atoms, 240 k-points, 120-point k-mesh for the optics, 212 bands, k·p interpolation between the k-points): 2.2 min on 4 vCPUs (AMD EPYC)."]}}